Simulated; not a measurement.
{"formula": "RhGa", "space_group": "Pm-3m", "property": "relaxed structure and ground state", "method": {"name": "revPBE", "program": "dft", "in_general": "The crystal is relaxed with density functional theory in a plane-wave PAW code, using revPBE, a GGA functional, with spin. DFT starts from a learned potential's guess (PET-MAD or PET-OMat) where that lies near the starting structure, and from the starting structure too where the guess goes far. A few collinear magnetic orders are tried wherever a moment survives, and the relaxation keeps the starting symmetry unless such an order lowers it. All this is at 0 K, for perfectly ordered crystals, without zero-point energy, spin–orbit coupling, a Hubbard U or long-range dispersion forces."}, "values": {"volume_Å3_per_atom": 14.21, "density_g_per_cm3": 10.09, "formation_energy_eV_per_atom": -0.654, "band_gap_eV": 0.0, "magnetic_order": "none"}, "structure": {"cell": {"a": 3.052}, "sites": [["Rh", "1a", 0, 0, 0], ["Ga", "1b", 0.5, 0.5, 0.5]], "relaxed_in": "revPBE", "starting_structure": "a measured one from the Crystallography Open Database", "before_relaxation": {"space_group": "Pm-3m", "cell": {"a": 3.003}, "sites": [["Rh", "1a", 0, 0, 0], ["Ga", "1b", 0.5, 0.5, 0.5]]}}, "measured": ["Measured at an unlisted temperature: a = 3.003 Å (Schulz et al., Journal of Phase Equilibria, 1991; COD 1540930). The relaxed volume is 5.0% larger."], "notes_on_the_results": {"notes": ["Relaxed RhGa: space group Pm-3m, 2 atoms in the primitive cell, 14.21 Å³ per atom, 10.09 g/cm³", "Neighbours: Rh has 8 Ga at 2.64 Å and 6 Rh at 3.05 Å. Ga has 8 Rh at 2.64 Å and 6 Ga at 3.05 Å.", "Formation energy: −0.654 eV per atom, from fcc Rh (space group Fm-3m) and α-Ga (space group Cmce).", "Magnetism: no moments. No lower state came from starting with parallel spins.", "Band gap (revPBE): none, so it is a metal. The density of states at the Fermi level, averaged over about 0.1 eV, is 0.35 per eV per atom."]}, "run_times": {"this_calculation": ["revPBE single point, 4 runs (2 atoms): from 4 s (500 k-points, spin-polarised) to 5 s (2,048 k-points, spin-polarised, light settings) on 4 vCPUs, summing to 17 s.", "revPBE relaxation, 2 runs (2 atoms): 6 s (3,456 k-points, 5 steps) and 9 s (8,788 k-points, 4 steps) on 4 vCPUs (Intel Xeon).", "revPBE single point with band energies (2 atoms, 1,458 k-points, bands at 248 k-points): 5 s on 4 vCPUs (Intel Xeon).", "Together these used 2.5 vCPU-minutes."]}}